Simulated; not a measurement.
{"formula": "Fe5Cr(PO4)6", "space_group": "R3", "property": "band gap", "method": {"name": "HSE06, without phonons or spin–orbit coupling", "program": "dft", "known_error": "In our tests on 44 magnetic insulators of 3d metals, HSE06 missed the measured gap, mostly an edge of absorption, by 0.7 eV on average, and was usually too wide."}, "notes": ["HSE06's band edges were sought on its k-mesh, at points where the ground state's bands lie at or near their edges, and where its own levels pointed to a narrower gap. So a place that symmetry doesn't fix is usually taken from those bands, and is only rough.", "Excitations within a partly filled d shell can absorb light far below this gap.", "Coordinates of k are in the reciprocal axes of the conventional cell.", "The remaining notes are on the crystal's structure and ground state.", "r²SCAN+U can choose the wrong magnetic order, or give one to a crystal that really has none."], "structure": {"cell": {"a": 8.552, "c": 20.141}, "sites": [["Fe", "3a", 0, 0, 0], ["Fe", "3a", 0, 0, 0.1449], ["Fe", "3a", 0, 0, 0.352], ["Fe", "3a", 0, 0, 0.4982], ["Fe", "3a", 0, 0, 0.6453], ["Cr", "3a", 0, 0, 0.8572], ["P", "9b", 0.0348, 0.6667, 0.9147], ["P", "9b", 0.0384, 0.3708, 0.4159], ["O", "9b", 0.0083, 0.8042, 0.3102], ["O", "9b", 0.0089, 0.2002, 0.8107], ["O", "9b", 0.0079, 0.8331, 0.9258], ["O", "9b", 0.0098, 0.1772, 0.4269], ["O", "9b", 0.1406, 0.6798, 0.853], ["O", "9b", 0.1413, 0.4604, 0.3531], ["O", "9b", 0.1665, 0.6769, 0.2369], ["O", "9b", 0.1669, 0.487, 0.7375]], "relaxed_in": "r²SCAN+U (U = 2.5 eV on Fe and 1 eV on Cr)", "starting_structure": "a calculated one from the Materials Project"}, "values": {"band_gap_eV": 2.51, "gap_type": "direct", "valence_top_at": "near k = (0.3, 0.2, 0.7)", "conduction_bottom_at": "near k = (0.3, 0.2, 0.7)", "least_direct_gap_eV": 2.51, "sizes_of_the_largest_moments_within_atomic_spheres_μB": {"Fe": 4.16, "Cr": 2.39}}, "ground_state": {"method": "r²SCAN+U", "program": "dft", "energy_above_hull_meV_per_atom": 38, "band_gap_eV": 1.33, "magnetic_order": "ferrimagnetic"}, "notes_on_the_results": {"notes": ["Both edges belong to the minority spin.", "The conduction bands are as low at the zone-boundary point k = (0.5, 0, 0.5), to within 0.01 eV."]}, "run_times": {"this_property": ["HSE06 single point with band energies (36 atoms, 16 k-points, bands at 4 k-points, spin-polarised): 2.4 min on 16 vCPUs (AMD EPYC)."]}}